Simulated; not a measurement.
{"formula": "GdHBrCl", "space_group": "P-3m1", "property": "refractive index and optical absorption", "method": {"name": "r²SCAN+rVV10 by independent particles, moved to HSE06's gap, without excitons, local fields, phonons or spin–orbit coupling", "program": "dft", "known_error": "We have no test on magnets, and in our tests on 54 other crystals with direct gaps over 1.2 eV, it missed the refractive index measured below the gap by 3% on average."}, "notes": ["In a magnet one shift for all transitions is crude, and those within an ion's own shell, which colour many such crystals, are missing. Local fields would lower the index and the absorption most for light polarised perpendicular to its layers. In our tests on four layered semiconductors, that index less the one within the layers was 0.2 to 0.6 too high, so a large birefringence may be half the real one, and a small one many times too small or of the wrong sign. r²SCAN+rVV10 misplaces the f levels of Gd, so the transitions from or to them are unreliable.", "The onsets rest on HSE06's gap, which is too narrow in such halides, and leave out excitons, which lower a real edge and so take back part of that error. In our tests on five, that gap lay from 1.5 eV under the measured edge of absorption to 0.3 above it.", "The remaining notes are on the crystal's structure and ground state.", "The gap of a halide in r²SCAN+rVV10 is typically 25 to 35% too narrow, by our tests.", "r²SCAN+rVV10 can choose the wrong magnetic order, or give one to a crystal that really has none."], "structure": {"cell": {"a": 3.824, "c": 13.444}, "sites": [["Gd", "2c", 0, 0, 0.2379], ["H", "2d", "1/3", "2/3", 0.2394], ["Br", "2d", "1/3", "2/3", 0.6178], ["Cl", "2d", "1/3", "2/3", 0.8911]], "relaxed_in": "r²SCAN+rVV10", "starting_structure": "a calculated one from the Open Quantum Materials Database"}, "values": {"refractive_index_at_long_wavelengths": 1.98, "electronic_permittivity": 3.93, "refractive_index_at_589_nm": 2.02, "refractive_index_at_589_nm_by_polarisation": {"across c": 2.05, "along c": 1.96}, "birefringence_at_long_wavelengths": 0.087, "birefringence_at_589_nm": 0.097, "abbe_number": 34, "onset_of_direct_absorption_at_1_per_μm_eV": 4.98, "onset_above_band_gap_eV": 0.09, "onset_of_direct_absorption_at_10_per_μm_eV": 5.58, "direct_absorption_at_589_nm_per_μm": 0, "efficiency_of_an_ideal_solar_cell_0.5_μm_thick_by_direct_absorption_percent": 0.0}, "ground_state": {"method": "r²SCAN+rVV10", "program": "dft", "energy_above_hull_meV_per_atom": 0, "magnetic_order": "antiferromagnetic"}, "notes_on_the_results": {"notes": ["Every transition is moved up by 1.40 eV, which makes the least direct gap 4.89 eV, as in HSE06. That is also its band gap.", "The transition across r²SCAN+rVV10's least direct gap is forbidden or nearly so: its Kane energy 2|p|²/m is under 0.01 eV. The first transition at that point whose mean Kane energy is 1 eV or more lies 1.01 eV higher.", "The polarisations' onsets lie close together: their spread, from where one reaches 1 per μm to where all do, is 0.01 eV.", "Up to 12 eV, the mean ε₂, smoothed by 0.1 eV, has peaks of 3.4 at 6.3 eV, 6.9 at 8.1 eV and 6.6 at 9.6 eV."]}, "run_times": {"this_property": ["HSE06 single point with band energies (32 atoms, 8 k-points, bands at 4 k-points, spin-polarised): 92 s on 16 vCPUs (Intel Xeon).", "r²SCAN+rVV10 single point with independent-particle optics (32 atoms, 72 k-points, 357 bands, k·p interpolation between the k-points, spin-polarised): 5.2 min on 16 vCPUs (Intel Xeon).", "r²SCAN+rVV10 single point with independent-particle optics (32 atoms, 72 k-points, 1 k-point for the optics, 155 empty bands, spin-polarised): 3.1 min on 16 vCPUs (Intel Xeon).", "Together these used 2.6 vCPU-hours."]}}